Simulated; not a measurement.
{"material": "amorphous SiO₂/largely crystalline HfO₂ with an oxide layer of 50% Bi and 50% Zr", "family": "dipole layers between amorphous silica and largely crystalline hafnia", "design": {"dopant": "Bi", "codopant": "Zr", "share": 50}, "added_cations_1e14_per_cm2": {"Bi": 3.63, "Zr": 3.63}, "method": "Learned potentials made this structure. NEP89 quenched the two films, and PET-MAD relaxed them, and then, with every mass set to 25 u, melted the middle of the stack at 5000 K, held it at 3200 K for 4.5 ps, cooled it to 1400 K in 9 ps and then to 100 K, and relaxed it. r²SCAN at 500 eV (PAW, Γ point, dipole correction) then relaxed it for up to 12 steps, towards 0.12 eV/Å. Atoms tagged 0 stayed where the potentials put them, and those tagged 2 moved as one body. The undoped stacks' and crystalline oxides' values were calculated beforehand in the DFT code, with the same PAW files. A threshold shift is the vacuum step of a blank, which is the same stack with a layer of HfO₂, less this stack's.", "check_against_measurements": "This method missed its check: for six elements, differences between mean shifts were 0.32 V off, where 0.25 was allowed and predicting no change gives 0.44. That supports a large change's direction, and not its size. The other quantities are unchecked. No measured shift was compared for Bi. No measured shift was compared for Zr.", "limits": "There is no silicon channel, gate metal or fixed charge, and the layer was put at the interface by hand. The potentials have no explicit long-range electrostatics. PET-MAD's energies favour large dipoles more than r²SCAN's do, so it probably exaggerates differences between layers. The slab's free faces can set its gap. The melt's height is fixed by an assumed volume for each oxide, which the added thickness mostly repeats.", "note": "This is one small glass. Its step scatters from glass to glass by 0.6 to 1.2 V, depending on the layer, so only the mean of many is a prediction. A state's shares are as the DFT code divides it among the atoms, and another division would give other shares.", "zero_of_the_shifts": "The blank only adds HfO₂ to HfO₂, which should shift nothing, yet its vacuum step lies 0.26 ± 0.05 V from that of the stack with no layer, for an unknown cause. So the zero of these shifts is unsure by about that much, and those from the blank were mostly more negative than the measured ones.", "threshold_shift_of_all_cells_V": {"mean": -0.333, "standard_error": 0.068, "cells": 127, "mean_from_the_stack_with_no_layer": -0.069}, "r2SCAN": {"vacuum_step_hafnia_less_silica_eV": -1.167, "slab_gap_eV": 3.499, "highest_filled_state_shares": {"O": 0.94, "Si": 0.0, "Hf": 0.02, "Bi": 0.02, "Zr": 0.02}, "lowest_empty_state_shares": {"O": 0.43, "Si": 0.01, "Hf": 0.04, "Bi": 0.44, "Zr": 0.08}, "threshold_shift_V": -0.099, "largest_force_left_eV_per_angstrom": 0.086, "dopants": {"Bi": {"effective_coordination_number": 3.37, "oxygen_bond_angstrom": 2.152, "share_of_its_oxygens_on_Si": 0.5, "share_of_its_oxygens_on_Hf": 0.43}, "Zr": {"effective_coordination_number": 5.17, "oxygen_bond_angstrom": 2.097, "share_of_its_oxygens_on_Si": 0.3, "share_of_its_oxygens_on_Hf": 0.74}}, "Si_O_Si_bridges": 42, "oxygens_on_one_Si": 12, "O_O_bonds": 0}, "structure_from_the_learned_potentials": {"cell_angstrom": [10.5, 10.5, 29.0], "elements": "O O Si O O O O O O Si Si O Si Si Si O O O Si O O O Si O O O Si Si O O Si O O O Si O Si O O Si O O O O O Si O Si O Si Si O O Si Si Si O O O O O Si O O O O Si Si O O O O Hf O O Hf Hf O O Hf O O O Hf O O O O O O O O O Hf O O O Hf Hf O O Hf O Hf O O Hf O Hf O Hf O O O Hf O Hf Hf O O O O O Hf Hf O Hf Hf Hf Hf O O O O O O Hf O O O O Hf O O O Bi O O O O Zr O Zr O Zr O O O Zr O O Bi Bi O Bi O", "tags": "0111101110000010111110111110000101101110001000100110001101101110110101012112212111112221121122221122211112222121211112222211211211111122112222221111111111111111111111", "positions_angstrom": [[4.499, 5.243, 7.853], [1.814, 2.833, 9.747], [3.443, 3.673, 13.408], [6.155, 6.526, 12.734], [5.831, 0.612, 12.29], [5.368, 9.921, 7.683], [4.267, 2.519, 14.188], [9.6, 0.26, 9.595], [8.271, 6.44, 10.879], [0.792, 3.009, 8.504], [7.914, 2.068, 6.229], [8.447, 5.785, 8.363], [2.76, 0.124, 5.489], [0.438, 2.083, 5.719], [7.886, 6.876, 9.39], [2.792, 8.955, 5.076], [2.076, 8.473, 11.356], [8.688, 8.28, 9.098], [0.526, 9.12, 15.178], [6.292, 7.042, 9.032], [7.962, 5.642, 17.874], [0.823, 3.657, 5.334], [3.501, 8.406, 10.61], [5.967, 1.049, 9.687], [9.991, 9.001, 11.402], [8.017, 1.827, 11.005], [1.235, 3.164, 11.245], [3.788, 9.513, 7.877], [1.086, 4.467, 7.785], [6.609, 2.054, 5.224], [2.963, 7.455, 5.906], [3.828, 6.946, 9.958], [4.731, 3.863, 5.599], [7.502, 6.98, 15.016], [5.009, 6.043, 9.268], [4.02, 1.155, 5.071], [0.741, 8.402, 12.238], [10.226, 7.762, 15.316], [4.617, 8.839, 11.691], [8.201, 5.135, 6.906], [9.337, 1.757, 5.476], [6.716, 5.608, 6.337], [0.366, 4.487, 11.323], [8.079, 3.522, 6.934], [2.84, 0.066, 7.108], [6.01, 0.874, 8.099], [5.568, 5.04, 10.431], [5.057, 2.26, 5.757], [9.622, 5.495, 6.136], [9.458, 1.707, 10.296], [6.818, 0.703, 11.016], [3.342, 8.028, 7.384], [1.396, 0.926, 5.029], [5.08, 5.308, 6.324], [5.05, 9.803, 12.917], [5.905, 5.058, 12.039], [7.493, 1.018, 7.42], [0.135, 1.838, 11.535], [2.625, 4.561, 14.513], [1.676, 6.366, 5.923], [0.464, 6.935, 12.734], [6.172, 7.287, 14.163], [9.822, 2.865, 9.248], [4.261, 6.503, 5.526], [3.462, 9.535, 9.455], [7.145, 4.114, 12.454], [0.707, 5.04, 6.273], [8.972, 9.39, 10.22], [0.707, 1.94, 7.301], [0.809, 9.488, 13.537], [5.08, 1.998, 7.37], [7.543, 9.761, 10.892], [8.979, 4.748, 22.432], [5.776, 10.176, 20.268], [5.299, 2.114, 19.927], [3.728, 2.161, 23.538], [7.228, 2.162, 23.54], [3.587, 2.44, 18.117], [5.477, 6.11, 23.913], [9.088, 0.458, 17.254], [1.925, 10.146, 20.274], [0.078, 4.675, 18.66], [5.677, 7.42, 19.855], [5.214, 3.638, 18.528], [0.224, 8.884, 22.156], [8.98, 3.305, 23.962], [3.727, 8.883, 22.153], [6.278, 8.138, 17.513], [7.217, 3.34, 18.805], [3.732, 6.162, 21.954], [3.535, 10.028, 18.255], [5.226, 4.282, 16.574], [7.222, 8.882, 22.155], [8.972, 9.996, 22.439], [7.226, 6.163, 21.954], [8.973, 0.862, 23.912], [3.704, 5.059, 18.449], [0.2, 6.29, 19.805], [5.475, 10.0, 22.442], [7.232, 3.633, 22.146], [1.977, 3.303, 23.956], [1.747, 8.793, 18.257], [7.2, 0.404, 18.198], [1.912, 3.803, 18.536], [1.938, 5.018, 20.284], [0.228, 6.164, 21.953], [5.48, 4.75, 22.431], [5.476, 0.865, 23.918], [0.224, 7.407, 23.542], [8.42, 7.585, 19.763], [3.726, 7.408, 23.542], [2.065, 7.528, 19.862], [8.972, 8.551, 23.967], [5.458, 4.903, 20.235], [0.232, 0.863, 19.908], [0.358, 10.358, 18.166], [7.295, 5.938, 19.81], [0.226, 2.16, 23.536], [1.975, 6.108, 23.909], [3.73, 3.632, 22.144], [1.976, 0.861, 23.909], [0.224, 0.913, 21.953], [8.487, 2.242, 16.392], [7.245, 1.453, 19.881], [7.222, 7.407, 23.543], [1.42, 1.947, 14.598], [9.002, 3.78, 17.723], [1.975, 9.995, 22.437], [7.071, 8.96, 19.147], [0.758, 3.88, 15.471], [3.448, 7.4, 17.518], [9.287, 1.956, 18.938], [8.984, 5.05, 20.416], [1.786, 2.163, 19.814], [3.733, 0.913, 21.955], [1.975, 8.55, 23.965], [3.591, 0.961, 19.666], [8.828, 10.374, 20.326], [7.223, 0.913, 21.956], [0.228, 3.633, 22.142], [5.473, 8.554, 23.971], [1.979, 4.747, 22.431], [8.976, 6.11, 23.911], [5.478, 3.307, 23.957], [6.044, 8.907, 13.868], [4.654, 8.876, 16.557], [9.622, 4.932, 16.046], [0.201, 7.421, 18.115], [9.793, 3.189, 13.99], [4.828, 6.951, 15.087], [10.224, 1.169, 13.662], [10.091, 10.479, 15.437], [3.776, 5.559, 16.272], [1.836, 9.188, 16.112], [8.804, 7.121, 16.592], [4.506, 4.616, 12.707], [8.606, 9.011, 17.304], [0.605, 2.802, 17.11], [3.846, 6.55, 19.85], [1.915, 4.969, 16.775], [8.294, 1.087, 13.65], [7.595, 2.924, 14.385], [3.23, 1.116, 15.322], [2.439, 3.044, 12.285], [9.382, 5.545, 12.43], [3.78, 10.257, 13.798]]}, "structure_after_r2SCAN": {"cell_angstrom": [10.5, 10.5, 29.0], "elements": "O O Si O O O O O O Si Si O Si Si Si O O O Si O O O Si O O O Si Si O O Si O O O Si O Si O O Si O O O O O Si O Si O Si Si O O Si Si Si O O O O O Si O O O O Si Si O O O O Hf O O Hf Hf O O Hf O O O Hf O O O O O O O O O Hf O O O Hf Hf O O Hf O Hf O O Hf O Hf O Hf O O O Hf O Hf Hf O O O O O Hf Hf O Hf Hf Hf Hf O O O O O O Hf O O O O Hf O O O Bi O O O O Zr O Zr O Zr O O O Zr O O Bi Bi O Bi O", "tags": "0111101110000010111110111110000101101110001000100110001101101110110101012112212111112221121122221122211112222121211112222211211211111122112222221111111111111111111111", "positions_angstrom": [[4.499, 5.243, 7.853], [1.8, 2.789, 9.743], [3.368, 3.441, 13.404], [5.956, 6.39, 12.692], [5.787, 0.503, 12.294], [5.368, 9.921, 7.683], [4.147, 2.31, 14.259], [9.512, 0.223, 9.496], [8.248, 6.374, 10.908], [0.792, 3.009, 8.504], [7.914, 2.068, 6.229], [8.447, 5.785, 8.363], [2.76, 0.124, 5.489], [0.438, 2.083, 5.719], [7.869, 6.827, 9.423], [2.792, 8.955, 5.076], [2.042, 8.435, 11.309], [8.68, 8.215, 9.106], [0.336, 8.856, 15.12], [6.274, 6.988, 9.086], [7.744, 5.366, 17.799], [0.823, 3.657, 5.334], [3.471, 8.36, 10.575], [5.939, 1.026, 9.691], [9.974, 9.062, 11.383], [7.99, 1.758, 10.989], [1.196, 2.997, 11.255], [3.788, 9.513, 7.877], [1.086, 4.467, 7.785], [6.609, 2.054, 5.224], [2.963, 7.455, 5.906], [3.779, 6.901, 9.925], [4.731, 3.863, 5.599], [7.302, 6.73, 14.982], [4.979, 6.0, 9.28], [4.02, 1.155, 5.071], [0.695, 8.313, 12.154], [10.032, 7.489, 15.188], [4.606, 8.748, 11.643], [8.201, 5.135, 6.906], [9.337, 1.757, 5.476], [6.716, 5.608, 6.337], [0.321, 4.305, 11.435], [8.079, 3.522, 6.934], [2.84, 0.066, 7.108], [6.01, 0.874, 8.099], [5.475, 4.939, 10.411], [5.057, 2.26, 5.757], [9.622, 5.495, 6.136], [9.416, 1.652, 10.241], [6.78, 0.632, 11.017], [3.342, 8.028, 7.384], [1.396, 0.926, 5.029], [5.08, 5.308, 6.324], [4.989, 9.68, 12.902], [5.811, 4.908, 12.015], [7.493, 1.018, 7.42], [0.104, 1.673, 11.463], [2.481, 4.342, 14.441], [1.676, 6.366, 5.923], [0.392, 6.824, 12.544], [5.987, 7.106, 14.141], [9.808, 2.843, 9.236], [4.261, 6.503, 5.526], [3.451, 9.518, 9.448], [7.104, 4.03, 12.408], [0.707, 5.04, 6.273], [8.938, 9.363, 10.182], [0.707, 1.94, 7.301], [0.748, 9.279, 13.533], [5.08, 1.998, 7.37], [7.502, 9.696, 10.856], [8.694, 4.451, 22.347], [5.483, 9.892, 20.185], [5.03, 1.83, 19.854], [3.443, 1.864, 23.453], [6.943, 1.865, 23.455], [3.338, 2.126, 18.016], [5.192, 5.813, 23.828], [8.836, 0.16, 17.15], [1.638, 9.843, 20.189], [-0.176, 4.375, 18.576], [5.409, 7.128, 19.79], [4.949, 3.347, 18.449], [-0.061, 8.587, 22.071], [8.696, 3.009, 23.877], [3.442, 8.586, 22.068], [6.013, 7.904, 17.465], [6.952, 3.053, 18.716], [3.447, 5.865, 21.869], [3.274, 9.731, 18.202], [5.002, 4.062, 16.526], [6.937, 8.585, 22.07], [8.687, 9.699, 22.354], [6.941, 5.867, 21.869], [8.688, 0.565, 23.827], [3.437, 4.752, 18.383], [-0.077, 5.983, 19.724], [5.19, 9.703, 22.357], [6.947, 3.336, 22.061], [1.692, 3.006, 23.871], [1.486, 8.511, 18.222], [6.94, 0.11, 18.124], [1.652, 3.502, 18.462], [1.666, 4.712, 20.205], [-0.057, 5.867, 21.868], [5.195, 4.453, 22.346], [5.192, 0.568, 23.834], [-0.06, 7.11, 23.457], [8.162, 7.285, 19.69], [3.441, 7.111, 23.457], [1.788, 7.22, 19.795], [8.687, 8.255, 23.882], [5.193, 4.614, 20.15], [-0.042, 0.575, 19.824], [0.07, 10.044, 18.103], [7.034, 5.642, 19.725], [-0.059, 1.863, 23.451], [1.691, 5.811, 23.824], [3.445, 3.335, 22.059], [1.691, 0.564, 23.824], [-0.061, 0.616, 21.868], [8.211, 1.954, 16.299], [6.975, 1.171, 19.793], [6.938, 7.11, 23.458], [1.269, 1.709, 14.519], [8.745, 3.496, 17.632], [1.691, 9.698, 22.352], [6.808, 8.676, 19.105], [0.561, 3.597, 15.398], [3.21, 7.111, 17.48], [9.03, 1.672, 18.846], [8.708, 4.737, 20.327], [1.524, 1.859, 19.721], [3.449, 0.616, 21.87], [1.691, 8.254, 23.88], [3.336, 0.666, 19.593], [8.544, 10.076, 20.24], [6.938, 0.616, 21.871], [-0.057, 3.336, 22.057], [5.188, 8.258, 23.886], [1.695, 4.45, 22.346], [8.691, 5.813, 23.826], [5.194, 3.011, 23.872], [5.921, 8.74, 13.879], [4.388, 8.611, 16.504], [9.392, 4.623, 15.952], [-0.062, 7.119, 18.032], [9.625, 2.895, 13.917], [4.626, 6.745, 15.036], [10.104, 0.888, 13.562], [9.904, 10.214, 15.364], [3.547, 5.316, 16.214], [1.614, 8.89, 16.097], [8.639, 6.833, 16.524], [4.461, 4.342, 12.692], [8.37, 8.721, 17.187], [0.36, 2.505, 17.014], [3.584, 6.253, 19.769], [1.692, 4.67, 16.701], [8.188, 0.792, 13.538], [7.448, 2.638, 14.258], [3.055, 0.883, 15.3], [2.406, 2.779, 12.269], [9.313, 5.424, 12.45], [3.687, 10.111, 13.739]]}, "run_times": ["melt and quench of 2 cells with the learned potential PET-MAD, 64 runs (166 atoms): 2,964 to 5,564 s each on 4 vCPUs (AMD EPYC).", "r²SCAN relaxation, 128 runs (166 atoms): 110 to 725 s each on 16 vCPUs (AMD EPYC, Intel Xeon).", "HSE06 single point, 4 runs (166 atoms): 494 to 808 s each on 16 vCPUs (AMD EPYC, Intel Xeon)."]}